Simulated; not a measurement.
{"formula": "RaFe2(P2O7)2", "space_group": "P-1", "property": "refractive index and optical absorption", "method": {"name": "r²SCAN+U by independent particles, moved to HSE06's gap, without excitons, local fields, phonons or spin–orbit coupling", "program": "dft", "known_error": "We have no test on magnets, and in our tests on 54 other crystals with direct gaps over 1.2 eV, it missed the refractive index measured below the gap by 3% on average."}, "notes": ["In a magnet one shift for all transitions is crude, and those within an ion's own shell, which colour many such crystals, are missing.", "The onsets share the error of HSE06's gap. In our tests on 44 magnetic insulators of 3d metals, HSE06 missed the measured gap, mostly an edge of absorption, by 0.7 eV on average, and was usually too wide.", "The remaining notes are on the crystal's structure and ground state.", "Nearly all the compounds of Ra from which the hull is built are copies of like elements' compounds, so a missing competing phase is likelier than usual.", "In our tests on oxides, the gap in r²SCAN with a U missed measured ones by 0.5 eV on average, and was about as often too wide as too narrow.", "r²SCAN+U can choose the wrong magnetic order, or give one to a crystal that really has none."], "structure": {"cell": {"a": 6.221, "b": 6.297, "c": 7.961, "alpha": 96.61, "beta": 100.83, "gamma": 105.55}, "sites": [["Ra", "1a", 0, 0, 0], ["Fe", "2i", 0.376, 0.6909, 0.2307], ["P", "2i", 0.1852, 0.4687, 0.8088], ["P", "2i", 0.4842, 0.2453, 0.3355], ["O", "2i", 0.0616, 0.6717, 0.2637], ["O", "2i", 0.219, 0.6408, 0.9698], ["O", "2i", 0.2599, 0.6073, 0.6618], ["O", "2i", 0.3196, 0.3619, 0.2447], ["O", "2i", 0.3317, 0.3111, 0.8397], ["O", "2i", 0.4352, 0.0185, 0.2215], ["O", "2i", 0.4748, 0.2343, 0.5211]], "relaxed_in": "r²SCAN+U (U = 2.5 eV on Fe)", "starting_structure": "a guess, made by putting other elements into another crystal's structure, with its cell estimated from like compounds, by learned potentials and a fit to DFT's volumes"}, "values": {"refractive_index_at_long_wavelengths": 1.69, "electronic_permittivity": 2.86, "refractive_index_at_589_nm": 1.72, "refractive_index_at_589_nm_by_polarisation": {"at 36° from c": 1.7, "at 52° from b": 1.72, "at 41° from a": 1.74}, "birefringence_at_long_wavelengths": 0.037, "birefringence_at_589_nm": 0.043, "abbe_number": 29, "onset_of_direct_absorption_at_1_per_μm_eV": 4.18, "onset_above_band_gap_eV": 0.06, "onset_of_direct_absorption_at_10_per_μm_eV": 4.29, "direct_absorption_at_589_nm_per_μm": 0, "efficiency_of_an_ideal_solar_cell_0.5_μm_thick_by_direct_absorption_percent": 0.0}, "ground_state": {"method": "r²SCAN+U", "program": "dft", "energy_above_hull_meV_per_atom": 0, "magnetic_order": "antiferromagnetic"}, "notes_on_the_results": {"notes": ["Every transition is moved up by 1.15 eV, which makes the least direct gap 4.13 eV, as in HSE06. That is also its band gap, to within 0.02 eV.", "The transition across r²SCAN+U's least direct gap is forbidden or nearly so: its Kane energy 2|p|²/m is under 0.01 eV. No transition at that point up to 3.0 eV higher has a mean Kane energy of 1 eV.", "The polarisations' onsets lie close together: their spread, from where one reaches 1 per μm to where all do, is 0.04 eV.", "Up to 11 eV, the mean ε₂, smoothed by 0.1 eV, has peaks of 1.4 at 4.7 eV, 1.3 at 5.3 eV and 1.5 at 6.3 eV."]}, "run_times": {"this_property": ["HSE06 single point with band energies (42 atoms, 8 k-points, bands at 2 k-points, spin-polarised): 56 s on 32 vCPUs (Intel Xeon).", "r²SCAN+U single point with independent-particle optics, 2 runs (42 atoms, 60 k-points, spin-polarised): 2.9 min (1 k-point for the optics, 96 empty bands) and 2.0 h (155 empty bands, k·p interpolation between the k-points) on 16 vCPUs (Intel Xeon).", "Together these used 33 vCPU-hours."]}}